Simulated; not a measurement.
{"formula": "La2Cu2In", "space_group": "Cmmm", "property": "electric field gradients and quadrupole couplings", "method": {"name": "r²SCAN", "program": "dft", "known_error": "In our tests on 74 crystals, 83 quadrupole couplings of various elements lay typically 10% from the measured ones, and within 25% four times in five, though small ones can be far off."}, "notes": ["The gradients are for atoms at rest. Vzz is the tensor's principal value of largest size. A coupling is the size of eQVzz/h, for the isotope's tabulated quadrupole moment Q (Stone, IAEA, INDC(NDS)-0833, 2021).", "Spin–orbit coupling is left out, which can move the gradients at and beside In. In our tests it moved some heavy elements' by next to nothing, and Bi's in Bi₂Se₃ by over half."], "caution": "Some of these results are doubtful; see the notes after them.", "structure": {"cell": {"a": 4.429, "b": 14.462, "c": 3.813}, "sites": [["La", "4i", 0, 0.1315, 0], ["Cu", "4j", 0, 0.2963, 0.5], ["In", "2c", 0.5, 0, 0.5]], "relaxed_in": "r²SCAN", "starting_structure": "a calculated one from the Alexandria database"}, "values": {"sites": {"La": {"Vzz_1e21_V_per_m2": -3.36, "asymmetry": 0.18, "isotope": "139La", "quadrupole_coupling_size_MHz": 16.7, "highest_NQR_line_MHz": 3.57}, "Cu": {"Vzz_1e21_V_per_m2": 6.75, "asymmetry": 0.34, "Vzz_axis": "along c", "isotope": "63Cu", "quadrupole_coupling_size_MHz": 35.9, "highest_NQR_line_MHz": 18.3}, "In": {"Vzz_1e21_V_per_m2": 10.7, "asymmetry": 0.32, "isotope": "115In", "quadrupole_coupling_size_MHz": 200, "highest_NQR_line_MHz": 33.1}}}, "ground_state": {"method": "r²SCAN", "program": "dft", "energy_above_hull_meV_per_atom": 6, "magnetic_order": "none"}, "notes_on_the_results": {"notes": ["By Löwdin's projections, Cu's d orbitals hold 9.70 electrons, and dxy + dx²−y² − (dxz + dyz)/2 − dz² is 0.00, with z along the axis of Vzz. These counts move charge from anions to cations, so they compare only between sites with like neighbours, and to about 0.03 electron. A positive imbalance makes Vzz more positive, but uneven p orbitals, which aren't counted, often outweigh it.", "At La and In, a coarser mesh of k-points may change the gradient by up to a quarter, or by 0.04 × 10²¹ V/m² where it is small."]}, "run_times": {"this_property": ["r²SCAN single point with electric field gradients (5 atoms, 3,234 k-points): 19 s on 16 vCPUs (AMD EPYC).", "r²SCAN single point with electric field gradients (5 atoms, 1,500 k-points): 53 s on 4 vCPUs (Intel Xeon).", "r²SCAN single point (5 atoms, 756 k-points): 29 s on 4 vCPUs (AMD EPYC).", "Together these used 11 vCPU-minutes."]}}